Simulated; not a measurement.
{"formula": "K2Sn2S5", "space_group": "C2/c", "property": "relaxed structure and formation energy", "method": {"name": "r²SCAN+rVV10", "program": "dft", "known_error": "On compounds with a large volume per atom in our tests, it missed measured formation enthalpies by 0.06 eV per atom and volumes by 1.7% on average. Its competing phases and elements may have used any of our builds. Put on one zero, their energies agreed within 0.13 meV per atom in nine of ten, but about one magnetic run in fifty ended in another state."}, "notes": ["A learned potential took the relaxation's first steps, and DFT finished it. No distortion of lower symmetry was looked for, except any that an order of spins or orbitals brings, so the crystal may be unstable against one.", "The values with spin–orbit coupling rest on a further run, with no atom moved. All the others leave it out.", "The hull is built from a list of measured and predicted phases of these elements, in the same method. Most of those were relaxed by a learned potential and then loosely by DFT, which in a few left the potential's cell as it was.", "A label such as S1 counts that element's sites, in the structure's order.", "The formation energy is relative to bcc K, grey Sn and orthorhombic S₈.", "Our list of phases has no other structure of this formula, so none was compared.", "The gap in r²SCAN+rVV10 is typically 20 to 30% too narrow, by our tests."], "values": {"formation_energy_eV_per_atom": -0.933, "energy_above_hull_meV_per_atom": 0, "cohesive_energy_eV_per_atom": 3.62, "band_gap_eV": 1.88, "gap_is_direct": false, "least_direct_gap_eV": 2.14, "density_g_per_cm3": 3.36, "volume_Å3_per_atom": 26.1, "magnetic_order": "none", "formation_energy_with_spin_orbit_eV_per_atom": -0.93, "band_gap_with_spin_orbit_eV": 1.89, "least_direct_gap_with_spin_orbit_eV": 2.14, "dimensions_of_bonding": 3, "is_polar": false, "nearest_neighbours_Å": {"Sn–S": 2.42, "K–S": 3.09}, "neighbours": {"K": "8 S at 3.09 to 3.61 Å [1 more S at 4.00 Å]", "Sn": "5 S at 2.42 to 2.63 Å [SnS₅ trigonal bipyramid]", "S1": "2 Sn at 2.49 Å (118° apart) and 4 K (2 at 3.51 and 2 at 3.61 Å)", "S2": "2 Sn at 2.45 and 2.55 Å (96° apart) and 3 K (1 at 3.09, 1 at 3.37 and 1 at 3.55 Å)", "S3": "2 Sn at 2.42 and 2.63 Å (91° apart) and 3 K (1 at 3.14, 1 at 3.29 and 1 at 3.36 Å)"}, "shortest_distances_of_other_pairs_Å": {"Sn–Sn": 3.59, "K–Sn": 3.83}, "lowest_mixture_of_other_formulas": [{"formula": "K2SnS3", "space_group": "P-1", "share_of_atoms": 0.667, "formation_energy_eV_per_atom": -1.102, "structure_is_from": "the Materials Project"}, {"formula": "SnS2", "space_group": "P-3m1", "share_of_atoms": 0.333, "formation_energy_eV_per_atom": -0.521, "structure_is_from": "the Materials Project"}], "energy_above_that_mixture_meV_per_atom": -25}, "measured": ["Measured: band gap 2.36 eV (monoclinic).", "Measured: density 3.33 g/cm³ (monoclinic, X-ray).", "Measured: density 3.35 g/cm³ (monoclinic, X-ray).", "Measured: density 3.35 g/cm³ (monoclinic, calculated from the measured cell, X-ray)."], "structure": {"cell": {"a": 11.04, "b": 7.705, "c": 11.628, "beta": 108.19}, "sites": [["K", "8f", 0.2219, 0.1653, 0.3177], ["Sn", "8f", 0.0934, 0.3419, 0.9416], ["S", "4e", 0, 0.8236, 0.25], ["S", "8f", 0.02, 0.3677, 0.1191], ["S", "8f", 0.1965, 0.0476, 0.0396]], "relaxed_in": "r²SCAN+rVV10", "before_relaxation": {"source": "a calculated one from the Materials Project", "space_group": "C2/c", "cell": {"a": 11.124, "b": 7.84, "c": 11.684, "beta": 108.38}, "sites": [["K", "8f", 0.2193, 0.165, 0.3168], ["Sn", "8f", 0.0939, 0.3439, 0.9422], ["S", "4e", 0, 0.8164, 0.25], ["S", "8f", 0.0191, 0.3687, 0.1175], ["S", "8f", 0.1964, 0.0512, 0.0379]]}}, "notes_on_the_results": {"notes": ["Through its 5 S, Sn shares edges with 2 Sn, and a corner with 1 Sn (Sn–S–Sn 118°). That count leaves out K.", "The relaxed crystal is itself among the listed phases, one from the Materials Project, and the Materials Project or the COD lists a sample in its space group.", "No moments survive from a start with parallel spins.", "The band gap is indirect, from the zone-boundary point k = (1, 0, 0) to Γ. The least direct gap lies at Γ. Here k is in the reciprocal axes of the conventional cell."]}, "run_times": {"relaxation_and_ground_state": ["r²SCAN+rVV10 single point, 2 runs (18 atoms): 8 s (24 k-points, spin-polarised) and 8 s (96 k-points) on 16 vCPUs (AMD EPYC).", "r²SCAN+rVV10 single point (18 atoms, 16 k-points): 6 s on 4 vCPUs (AMD EPYC).", "r²SCAN+rVV10 relaxation (18 atoms, 24 k-points, 6 steps): 8 s on 16 vCPUs (AMD EPYC).", "r²SCAN+rVV10 single point with band energies, 2 runs (18 atoms, 24 k-points): 8 s (bands at 51 k-points) and 21 s (bands at 18 k-points) on 16 vCPUs.", "r²SCAN+rVV10+SOC single point with band energies (18 atoms, 16 k-points, bands at 11 k-points): 11 s on 16 vCPUs (AMD EPYC).", "Together these used 17 vCPU-minutes."]}}